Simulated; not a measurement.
{"formula": "Cr5Te6Se2", "space_group": "C2/m", "property": "band gap", "method": {"name": "HSE06, without phonons or spin–orbit coupling", "program": "dft", "known_error": "In our tests HSE06 left no gap in two magnets that are measured to have one of about 1 eV or more."}, "notes": ["The calculation keeps the crystal's symmetry, so it could miss a gap that needs orbitals or charges to order, or atoms to pair.", "The remaining notes are on the crystal's structure and ground state.", "Without a U, r²SCAN can turn an insulating sulfide or selenide with moments into a metal, as r²SCAN did GaV₄S₈ in our tests, though most such metals had no gap in HSE06 either.", "r²SCAN can give a metal moments that are too large, or that the real one lacks, and can choose the wrong order.", "r²SCAN's large moments on Cr made several metals' volumes over 5% too large in our tests."], "caution": "The crystal's structure or ground state is in some doubt; see the notes after the results.", "values": {"band_gap_eV": 0.0}, "structure": {"cell": {"a": 12.257, "b": 7.833, "c": 8.663, "beta": 129.99}, "sites": [["Cr", "2a", 0, 0, 0], ["Cr", "4h", 0, 0.2482, 0.5], ["Cr", "4i", 0.2589, 0, 0.0009], ["Te", "4i", 0.4655, 0, 0.6776], ["Te", "8j", 0.2117, 0.2468, 0.1823], ["Se", "4i", 0.0077, 0, 0.3066]], "relaxed_in": "r²SCAN", "starting_structure": "a calculated one from the Open Quantum Materials Database"}, "ground_state": {"method": "r²SCAN", "program": "dft", "energy_above_hull_meV_per_atom": 25, "band_gap_eV": 0.0, "band_gap_with_spin_orbit_eV": 0.0, "magnetic_order": "ferromagnetic"}, "notes_on_the_results": {"notes": ["Neither spin has a gap at the Fermi level in HSE06.", "The remaining notes are on the crystal's structure and ground state.", "Another structure of this formula, one from OQMD in space group C2/m too but with its atoms arranged differently, lies 15 meV per atom below the crystal."]}, "run_times": {"this_property": ["HSE06 single point with band energies (13 atoms, 60 k-points, bands at 7 k-points, spin-polarised): 3.5 min on 16 vCPUs (Intel Xeon).", "HSE06 single point with band energies (13 atoms, 60 k-points, bands at 7 k-points, spin-polarised): 1.8 min on 32 vCPUs (Intel Xeon).", "PBEsol+U single point, 6 runs (13 atoms, 2×2×2 k-mesh, spin-polarised): 15 to 32 s each on 4 vCPUs (Intel Xeon), summing to 2.4 min.", "PBEsol+U search for the lowest filling of the orbitals (13 atoms, 2×2×2 k-mesh, spin-polarised, light settings): 3.8 min on 4 vCPUs (Intel Xeon).", "Together these used 2.3 vCPU-hours."]}}